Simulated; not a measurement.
{"formula": "Li8Ta2O9", "space_group": "P-1", "property": "point defect", "of": {"defect": "interstitial Ta"}, "method": {"name": "r²SCAN supercell at one k-point, searched from several starting structures in PBEsol, corrected for its size, and set against HSE06's band edges", "program": "VASP 6.6.1, with our DFT code for the band edges and the permittivity, and pydefect 0.10.1 for the correction", "known_error": "This sort of defect wasn't checked systematically, but donors' levels deeper than 0.1 eV were 0.4 eV from measured ones on average, and anion vacancies' 0.6 eV; formation energies were 0.5 eV off for Schottky and Frenkel pairs, nearly all in halides, and a like calculation of neutral oxygen vacancies was 0.8 eV off."}, "notes": ["Charges from +5 to −3 were calculated, in a supercell of 152 atoms whose images lie 8.8 Å apart. There, at one mean-value k-point, away from Γ, VASP relaxed 30 defect structures with PBEsol, and then, with r²SCAN, the best at each charge that the defect held. A relaxation stops, often at its first step in the second functional, once it is predicted to gain under 4 meV more in the first or 8 meV in the second, and that gain is counted. One that runs out of steps may have up to 50 meV left. The size correction (after Kumagai and Oba) uses a static permittivity of 15.5 to 18.0 by axis.", "The band edges are HSE06's, by our DFT code, 5.6 eV apart. Aligned by the mean electrostatic potential, HSE06's valence-band top lies 0.77 eV below r²SCAN's, and its conduction-band bottom 0.31 eV above r²SCAN's, whose gap is 4.49 eV with the supercell's settings. These values leave out spin–orbit coupling, which narrows the ground state's gap by 0.03 eV. Unless it is said below, a deep level stays put while those edges move, so its depth changes by that edge's shift.", "The remaining notes are on the crystal's structure and ground state.", "In a wide-gap oxide of Ti, V, Nb, Ta, Mo or W, the gap in r²SCAN is typically 0 to 15% below the measured edge of absorption, by our tests."], "caution": "Some of these results are doubtful; see the notes after them.", "values": {"stable_charges": null, "transition_levels": null, "formation_energy_with_fermi_level_at_valence_band_top_eV": null, "formation_energy_with_fermi_level_in_mid_gap_eV": null}, "structure": {"cell": {"a": 5.846, "b": 8.753, "c": 15.172, "alpha": 87.21, "beta": 79.21, "gamma": 70.63}, "sites": [["Li", "2i", 0.0259, 0.1259, 0.0415], ["Li", "2i", 0.0695, 0.6217, 0.4637], ["Li", "2i", 0.0909, 0.878, 0.7354], ["Li", "2i", 0.0976, 0.4095, 0.1404], ["Li", "2i", 0.1726, 0.6242, 0.237], ["Li", "2i", 0.1753, 0.8704, 0.5369], ["Li", "2i", 0.2061, 0.3729, 0.9603], ["Li", "2i", 0.242, 0.9095, 0.3479], ["Li", "2i", 0.287, 0.6269, 0.0493], ["Li", "2i", 0.2897, 0.3757, 0.764], ["Li", "2i", 0.3292, 0.1295, 0.4459], ["Li", "2i", 0.3716, 0.8388, 0.1587], ["Li", "2i", 0.4188, 0.379, 0.5219], ["Li", "2i", 0.4405, 0.877, 0.9794], ["Li", "2i", 0.4481, 0.1237, 0.2623], ["Li", "2i", 0.4727, 0.6602, 0.6468], ["Ta", "2i", 0.0077, 0.375, 0.3487], ["Ta", "2i", 0.1403, 0.1231, 0.8558], ["Ta", "2i", 0.2427, 0.129, 0.6391], ["Ta", "2i", 0.391, 0.6254, 0.8543], ["O", "2i", 0.0223, 0.355, 0.857], ["O", "2i", 0.0361, 0.1384, 0.5549], ["O", "2i", 0.0408, 0.874, 0.2524], ["O", "2i", 0.1021, 0.3766, 0.6591], ["O", "2i", 0.1005, 0.6351, 0.9401], ["O", "2i", 0.1304, 0.1434, 0.3433], ["O", "2i", 0.1459, 0.8889, 0.0632], ["O", "2i", 0.194, 0.6238, 0.7496], ["O", "2i", 0.205, 0.3852, 0.4359], ["O", "2i", 0.2641, 0.8733, 0.8414], ["O", "2i", 0.277, 0.6128, 0.5605], ["O", "2i", 0.3088, 0.3724, 0.247], ["O", "2i", 0.3413, 0.1117, 0.9426], ["O", "2i", 0.3591, 0.8968, 0.6425], ["O", "2i", 0.4217, 0.1255, 0.7501], ["O", "2i", 0.4231, 0.3627, 0.0569], ["O", "2i", 0.4753, 0.8556, 0.441], ["O", "2i", 0.4886, 0.6056, 0.1559]], "relaxed_in": "r²SCAN", "starting_structure": "a guess, made by putting other elements into another crystal's structure, and relaxing or resizing it with learned potentials"}, "ground_state": {"method": "r²SCAN", "program": "our DFT code", "energy_above_hull_meV_per_atom": 0, "magnetic_order": "none"}, "notes_on_the_results": {"notes": ["The defect's levels aren't settled, since at a charge of −3 a run didn't finish or didn't settle.", "The study goes on without counting those runs of the defect, so none of the numbers below is settled. As the Fermi level rises through the gap, the defect's charge goes from +5 to +4, then +2, then 0, then −1, then −2. (+5/+4) lies 3.36 eV above the valence-band top and 2.20 eV below the conduction-band bottom. (+4/+2) lies 3.58 eV above the valence-band top and 1.98 eV below the conduction-band bottom. It takes more than one electron at once (negative U), and there the charge +3 lies 0.24 eV higher. (+2/0) lies 4.05 eV above the valence-band top and 1.51 eV below the conduction-band bottom. It takes more than one electron at once (negative U), and there the charge +1 lies 0.14 eV higher. (0/−1) lies 5.30 eV above the valence-band top and 0.27 eV below the conduction-band bottom. (−1/−2) lies 5.51 eV above the valence-band top and 0.05 eV below the conduction-band bottom.", "At a charge of +2, with one unpaired electron and 70% of the atoms' spin on two Ta, it has 4 O at 1.98 to 2.07 Å and 1 Li at 2.39 Å, and one Li atom has moved 1.7 Å away from it. At a charge of +4, with one unpaired electron and 72% of the atoms' spin on one Ta, it has 5 O at 1.91 to 2.20 Å, and one Li atom has moved 1.2 Å away from it. At a charge of +5, it has 5 O at 1.82 to 1.98 Å, and 2 Li atoms have moved 1.1 Å away from it. At a charge of 0, with three unpaired electrons and 70% of the atoms' spin on one Ta, it has 5 O at 2.19 to 2.28 Å and 1 Li at 2.43 Å, and one Li atom has moved 2.0 Å away from it. At a charge of −1, with two unpaired electrons and 70% of the atoms' spin on one Ta, it has 5 O at 2.17 to 2.26 Å and 1 Li at 2.45 Å, and one Li atom has moved 2.0 Å away from it.", "Formation energy, not settled: 1.04 eV with the Fermi level in mid-gap (−12.87 eV at the valence-band top and 5.44 eV at the conduction-band bottom), under the conditions of growth that favour the defect most, with a chemical potential, counted from the element at 0 K, of 0.00 eV for Ta, in equilibrium with elemental Ta. Under the conditions that favour it least, it costs 10.21 eV more. Where the energy is below zero, the defect would form until it had moved the Fermi level.", "At a charge of +2 the defect can capture a hole from the valence-band top, which frees 3.34 eV. Its luminescence isn't settled, since its levels aren't, so these numbers are only for information. The atoms then rearrange, by 16.7 amu^½ Å in mass-weighted distance, and give 0.43 eV to phonons, so the emission peaks at 2.91 eV. Of that relaxation, 0.38 eV is the correction for the cell's size, mostly for the ions' polarisation beyond it. The motion and its forces are only those within the cell. An atom moves by 1.5 Å or more, so that distance is too long if a like site lies nearer. They relax too little within the cell for the phonons' energy to be told from noise, but by a classical estimate the band is 0.35 eV wide at half its height at 300 K. As it came, that energy is 248 meV, for a Huang–Rhys factor of 1.7, which is only for information. The two states' parabolas cross 4.9 eV up, which is the classical barrier to capture without light. Any error in HSE06's gap passes into these energies. This capture is at the level (+3/+2), 3.34 eV above the valence-band top and 2.22 eV below the conduction-band bottom. That isn't among the levels above, since the state at a charge of +3 misses being stable by 0.24 eV where it comes nearest. In that state, with two unpaired electrons and 77% of the atoms' spin on one Ta, it has 5 O at 1.92 to 2.31 Å, and one Li atom has moved 1.1 Å away from it.", "At a charge of −3 at least one starting structure didn't settle, or rearranged the whole cell, and is left out. Where Ta has a partly filled d or f shell, its levels are less sure, since r²SCAN misplaces such a shell. The spin isn't settled, since with three unpaired electrons the charge of +2 lies only about 0.02 eV higher than with one. That near the conduction-band bottom, and at so high a charge, (−1/−2) may not lie in the gap at all, given the error of the correction for the cell's size. At a charge of +5 the correction for the cell's size is 2.7 eV. It takes the charge as a point, and hasn't been tested here at so high a charge, so what rests on that state is less sure than usual.", "Each charge's spin was chosen at a k-point that splits degenerate levels, and in PBEsol unless another came close there, so a higher one may be the true one. Only its likeliest places were calculated, so a lower one may have been missed. At a charge of 0 and −1 it has pushed one Li so far that it may have taken that atom's site, and left that atom as the interstitial. The two may then cost less apart. Only the nearest neighbours are listed, so longer bonds may be left out."]}, "run_times": {"this_property": ["Our DFT code, r²SCAN single point (76 atoms, 16 k-points): 16 s on 16 vCPUs (AMD EPYC).", "Our DFT code, HSE06 single point with band energies (76 atoms, 12 k-points, bands at 6 k-points): 6.6 min on 32 vCPUs (AMD EPYC).", "Our DFT code, r²SCAN single point with band energies (76 atoms, 30 k-points, bands at 4 k-points): 20 s on 16 vCPUs (AMD EPYC).", "Our DFT code, r²SCAN DFPT Γ-point phonons, permittivity and Born charges with their ground state (76 atoms, 16 k-points, further k-points of its own for the field's response): 7.3 min on 16 vCPUs (AMD EPYC).", "pydefect, finite-size charge corrections, 36 runs: 2 to 4 s each on 4 vCPUs, summing to 1.9 min.", "Its runs, timed or not, include those on the perfect crystal, and any on an element, but not those behind its hull of competing phases."]}}